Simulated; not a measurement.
{"formula": "VRhIr2", "space_group": "Amm2", "property": "relaxed structure and formation energy", "method": {"name": "r²SCAN", "program": "dft", "known_error": "On alloys and other crystals with few anions or none in our tests, it missed measured formation enthalpies by 0.05 eV per atom and volumes by 1.5% on average. Its competing phases and elements may have used any of our builds. Put on one zero, their energies agreed within 0.13 meV per atom in nine of ten, but about one magnetic run in fifty ended in another state."}, "notes": ["A learned potential took the relaxation's first steps, and DFT finished it. No distortion of lower symmetry was looked for, except any that an order of spins or orbitals brings, so the crystal may be unstable against one.", "The values with spin–orbit coupling rest on a further run, with no atom moved. All the others leave it out.", "The hull is built from a list of measured and predicted phases of these elements, in the same method. Most of those were relaxed by a learned potential and then loosely by DFT, which in a few left the potential's cell as it was.", "In our tests the cohesive energies of 22 transition metals missed by 0.4 eV per atom on average, and a compound carries its elements' errors in proportion.", "The states at the Fermi level are averaged over about 0.1 eV.", "A label such as V1 counts that element's sites, in the structure's order.", "The formation energy is relative to bcc V, fcc Rh and fcc Ir.", "Our list of phases has no other structure of this formula, so none was compared."], "values": {"formation_energy_eV_per_atom": -0.518, "energy_above_hull_meV_per_atom": 0, "cohesive_energy_eV_per_atom": 6.61, "band_gap_eV": 0.0, "states_at_fermi_level_per_eV_per_atom": 0.41, "unenhanced_sommerfeld_coefficient_mJ_per_K2_per_mol_of_atoms": 0.96, "density_g_per_cm3": 16.37, "volume_Å3_per_atom": 13.65, "magnetic_order": "none", "formation_energy_with_spin_orbit_eV_per_atom": -0.519, "band_gap_with_spin_orbit_eV": 0.0, "states_at_fermi_level_with_spin_orbit_per_eV_per_atom": 0.42, "dimensions_of_bonding": 3, "is_polar": true, "nearest_neighbours_Å": {"V–Ir": 2.65, "V–Rh": 2.66}, "neighbours": {"V1": "8 Ir (6 at 2.66 and 2 at 2.70 Å) and 4 Rh (2 at 2.69 and 2 at 2.72 Å) [anticuboctahedron]", "V2": "8 Ir (2 at 2.65, 4 at 2.70 and 2 at 2.71 Å) and 4 Rh at 2.66 Å [anticuboctahedron]", "Rh": "4 V (2 at 2.66, 1 at 2.69 and 1 at 2.72 Å), 6 Ir at 2.66 to 2.72 Å and 2 Rh at 2.69 and 2.71 Å [anticuboctahedron]", "Ir1": "4 V (2 at 2.65 and 2 at 2.70 Å), 4 Ir at 2.67 Å and 4 Rh (2 at 2.69 and 2 at 2.72 Å) [anticuboctahedron]", "Ir2": "4 V (2 at 2.66 and 2 at 2.70 Å), 4 Rh at 2.66 Å and 4 Ir at 2.71 Å [anticuboctahedron]", "Ir3": "4 V (2 at 2.66, 1 at 2.70 and 1 at 2.71 Å), 2 Rh at 2.67 Å and 6 Ir (2 at 2.67, 1 at 2.69 and 3 at 2.71 Å) [anticuboctahedron]"}, "shortest_distances_of_other_pairs_Å": {"V–V": 3.79}, "lowest_mixture_of_other_formulas": [{"formula": "VIr3", "space_group": "P6_3/mmc", "share_of_atoms": 0.667, "formation_energy_eV_per_atom": -0.554, "structure_is_from": "the Materials Project"}, {"formula": "VRh3", "space_group": "P6_3/mmc", "share_of_atoms": 0.333, "formation_energy_eV_per_atom": -0.424, "structure_is_from": "the Materials Project"}], "energy_above_that_mixture_meV_per_atom": -7}, "structure": {"cell": {"a": 4.313, "b": 5.4, "c": 9.38}, "sites": [["V", "2a", 0, 0, 0], ["V", "2b", 0.5, 0, 0.3353], ["Rh", "4d", 0, 0.2486, 0.2518], ["Ir", "2a", 0, 0, 0.5001], ["Ir", "2b", 0.5, 0, 0.8344], ["Ir", "4e", 0.5, 0.2489, 0.0846]], "relaxed_in": "r²SCAN", "before_relaxation": {"source": "a calculated one from the Open Quantum Materials Database", "space_group": "Amm2", "cell": {"a": 4.34, "b": 5.436, "c": 9.426}, "sites": [["V", "2a", 0, 0, 0], ["V", "2b", 0.5, 0, 0.3335], ["Rh", "4d", 0, 0.2482, 0.2507], ["Ir", "2a", 0, 0, 0.4988], ["Ir", "2b", 0.5, 0, 0.8343], ["Ir", "4e", 0.5, 0.2485, 0.083]]}}, "notes_on_the_results": {"notes": ["The VIr₃ in the mixture lies 19 meV per atom below a measured form, which is in space group Pm-3m (COD 1538096).", "The VRh₃ in the mixture lies 9 meV per atom below a measured form, which is in space group Pm-3m (COD 1523066).", "No lower state came from starting with parallel or opposed spins."]}, "run_times": {"relaxation_and_ground_state": ["The learned potential PET-OMat, first guess at the structure, which DFT may not use (8 atoms): 10 s on 4 vCPUs (Intel Xeon).", "r²SCAN single point, 9 runs (8 atoms): from 8 s (96 k-points, spin-polarised) to 18 s (864 k-points) on 4 vCPUs (AMD EPYC), summing to 2.0 min.", "r²SCAN single point, 4 runs (16 atoms, spin-polarised, light settings): from 21 s (210 k-points) to 36 s (240 k-points) on 16 vCPUs (AMD EPYC), summing to 1.9 min.", "r²SCAN relaxation (8 atoms, 360 k-points, 5 steps): 10 s on 16 vCPUs (AMD EPYC).", "r²SCAN single point with band energies (8 atoms, 420 k-points, bands at 317 k-points): 12 s on 16 vCPUs (AMD EPYC).", "r²SCAN single point with density of states (8 atoms, 189 k-points, 1,512-point k-mesh for the density of states): 17 s on 4 vCPUs (AMD EPYC).", "r²SCAN+SOC single point with density of states (8 atoms, 189 k-points, 1,512-point k-mesh for the density of states): 36 s on 16 vCPUs (AMD EPYC).", "Together these used 55 vCPU-minutes."]}}